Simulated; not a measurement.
{"series": "Co on Ga's site in different crystals", "what_changes": "the host, in order of its band gap", "about": "These values are gathered from the members' own records, and the series may have further members that aren't given here. A pair of members is compared in the methods that have both. The methods disagree on it if two put it in opposite orders, each by more than any stated margin, and it's otherwise too close to tell if one is within that margin. Signs are counted likewise. A percentage is null where the mean size is within the margin. Agreement between methods doesn't show that they're right.", "quantities": [{"quantity": "the donor level, at which it stops being positive, in eV below the conduction-band bottom", "methods_and_checks": ["Each member is one guest atom in a supercell at one k-point, corrected for the cell's size, and usually by a larger cell in r²SCAN, which in narrow gaps has four. With VASP its structures were searched for in PBEsol and relaxed in r²SCAN, with rVV10 where that is named. The hybrids HSE06 and DD-RSH-CAM, in our DFT code, start mainly from those and from each other's, and r²SCAN's levels are set against HSE06's band edges, so the three aren't independent. Spin–orbit coupling is left out. Where an element has several sites, members may be on different ones. A value that isn't settled is left out, and the members' own records have further doubts. On 104 measured levels r²SCAN was 14% of the gap off on average, which passed our mark. It missed on 3d metals on a site and in Ge. On 105 measured levels HSE06 was 13% of the gap off on average, which passed our mark. It missed on 3d metals on a site, on interstitials and in Ge. On 98 measured levels DD-RSH-CAM was 16% of the gap off on average, which passed our mark. It missed on 3d metals on a site, on interstitials, in Ge, on single acceptors, on interstitial hydrogen and on 3d metals. The tests of the method as it's run here weren't blind: the calculation, and our rules for which values count, were refined after results on those cases had been seen, though nothing was fitted to them. In earlier blind tests against measurement, all three passed our mark on hydrogen and missed it on single donors, and r²SCAN passed it on 3d metals and missed it on single acceptors. A level in the gap is never negative, so the tally of signs says nothing here."], "members": [{"member": "GaSb (F-43m)", "note": "None was found in HSE06. None is counted, though there may be one, in r²SCAN+rVV10 and DD-RSH-CAM."}, {"member": "GaAlSb2 (P-4m2)", "note": "None was found in r²SCAN+rVV10 and HSE06. None is counted, though there may be one, in DD-RSH-CAM."}, {"member": "GaAs (F-43m)", "note": "None was found in HSE06 and DD-RSH-CAM. None is counted, though there may be one, in r²SCAN."}, {"member": "Ga7AlAs8 (F-43m)", "note": "None was found in HSE06. None is counted, though there may be one, in r²SCAN and DD-RSH-CAM."}, {"member": "Ga3AlAs4 (P-43m)", "note": "None was found in r²SCAN. None is counted, though there may be one, in HSE06 and DD-RSH-CAM. It has no larger supercell."}, {"member": "GaAlAs2 (P-4m2)", "note": "None was found in HSE06 and DD-RSH-CAM. None is counted, though there may be one, in r²SCAN."}, {"member": "ZnInGaO4 (R3m)", "note": "It isn't settled in DD-RSH-CAM. It has no larger supercell.", "r²SCAN": 1.85, "HSE06": 2.46}, {"member": "GaP (F-43m)", "note": "It is (+2/0) in r²SCAN. None was found in HSE06 and DD-RSH-CAM.", "r²SCAN": 2.22}, {"member": "Ga3AlP4 (P-43m)", "note": "None was found in HSE06 and DD-RSH-CAM.", "r²SCAN": 2.06}, {"member": "GaAl3P4 (P-43m)", "note": "It isn't settled in DD-RSH-CAM.", "r²SCAN": 1.93, "HSE06": 2.26}, {"member": "GaN (P6_3mc)", "note": "None is counted, though there may be one, in DD-RSH-CAM.", "r²SCAN": 2.5, "HSE06": 3.11}, {"member": "Ga2O3 (C2/m)", "r²SCAN": 2.78, "HSE06": 3.26, "DD-RSH-CAM": 4.18}, {"member": "Ga2O3 (R-3c)", "note": "It is (+2/0) in DD-RSH-CAM.", "r²SCAN": 3.11, "HSE06": 3.47, "DD-RSH-CAM": 4.53}, {"member": "GaAl7N8 (Cm)", "r²SCAN": 4.11, "HSE06": 4.73, "DD-RSH-CAM": 5.52}], "agreement": {"margin": 0.05, "all methods": {"on_each_member's_sign": {"agree": 6, "disagree": 0}, "on_each_pair's_order": {"agree": 14, "disagree": 1}}, "HSE06 against r²SCAN": {"on_each_member's_sign": {"agree": 6, "disagree": 0}, "on_each_pair's_order": {"agree": 14, "disagree": 1}, "mean_difference": 0.502, "mean_absolute_difference_as_percent_of_the_mean_size": 18.5, "mean_absolute_difference_in_changes_between_members_as_percent_of_their_mean_size": 15.4}, "DD-RSH-CAM against r²SCAN": {"on_each_member's_sign": {"agree": 3, "disagree": 0}, "on_each_pair's_order": {"agree": 3, "disagree": 0}, "mean_difference": 1.41, "mean_absolute_difference_as_percent_of_the_mean_size": 42.3, "mean_absolute_difference_in_changes_between_members_as_percent_of_their_mean_size": 1.5}}}, {"quantity": "the acceptor level, at which it turns negative, in eV above the valence-band top", "methods_and_checks": ["Each member is one guest atom in a supercell at one k-point, corrected for the cell's size, and usually by a larger cell in r²SCAN, which in narrow gaps has four. With VASP its structures were searched for in PBEsol and relaxed in r²SCAN, with rVV10 where that is named. The hybrids HSE06 and DD-RSH-CAM, in our DFT code, start mainly from those and from each other's, and r²SCAN's levels are set against HSE06's band edges, so the three aren't independent. Spin–orbit coupling is left out. Where an element has several sites, members may be on different ones. A value that isn't settled is left out, and the members' own records have further doubts. On 104 measured levels r²SCAN was 14% of the gap off on average, which passed our mark. It missed on 3d metals on a site and in Ge. On 105 measured levels HSE06 was 13% of the gap off on average, which passed our mark. It missed on 3d metals on a site, on interstitials and in Ge. On 98 measured levels DD-RSH-CAM was 16% of the gap off on average, which passed our mark. It missed on 3d metals on a site, on interstitials, in Ge, on single acceptors, on interstitial hydrogen and on 3d metals. The tests of the method as it's run here weren't blind: the calculation, and our rules for which values count, were refined after results on those cases had been seen, though nothing was fitted to them. In earlier blind tests against measurement, all three passed our mark on hydrogen and missed it on single donors, and r²SCAN passed it on 3d metals and missed it on single acceptors. A level in the gap is never negative, so the tally of signs says nothing here."], "members": [{"member": "GaSb (F-43m)", "note": "A spread carrier makes it less sure in HSE06. It isn't settled in DD-RSH-CAM.", "r²SCAN+rVV10": 0.1, "HSE06": 0.06}, {"member": "GaAlSb2 (P-4m2)", "note": "A spread carrier makes it less sure in HSE06. It isn't settled in DD-RSH-CAM.", "r²SCAN+rVV10": 0.09, "HSE06": 0.08}, {"member": "GaAs (F-43m)", "note": "A spread carrier makes it less sure in HSE06 and DD-RSH-CAM.", "r²SCAN": 0.19, "HSE06": 0.14, "DD-RSH-CAM": 0.17}, {"member": "Ga7AlAs8 (F-43m)", "note": "A spread carrier makes it less sure in HSE06. It isn't settled in DD-RSH-CAM.", "r²SCAN": 0.22, "HSE06": 0.2}, {"member": "Ga3AlAs4 (P-43m)", "note": "It isn't settled in HSE06 and DD-RSH-CAM. It has no larger supercell.", "r²SCAN": 0.11}, {"member": "GaAlAs2 (P-4m2)", "note": "A spread carrier makes it less sure in HSE06 and DD-RSH-CAM.", "r²SCAN": 0.22, "HSE06": 0.21, "DD-RSH-CAM": 0.23}, {"member": "ZnInGaO4 (R3m)", "note": "It isn't settled in DD-RSH-CAM. It has no larger supercell.", "r²SCAN": 2.48, "HSE06": 2.06}, {"member": "GaP (F-43m)", "note": "A spread carrier makes it less sure in HSE06 and DD-RSH-CAM.", "r²SCAN": 0.3, "HSE06": 0.25, "DD-RSH-CAM": 0.27}, {"member": "Ga3AlP4 (P-43m)", "r²SCAN": 0.59, "HSE06": 0.27, "DD-RSH-CAM": 0.23}, {"member": "GaAl3P4 (P-43m)", "note": "It isn't settled in DD-RSH-CAM.", "r²SCAN": 0.67, "HSE06": 0.32}, {"member": "GaN (P6_3mc)", "r²SCAN": 1.8, "HSE06": 1.47, "DD-RSH-CAM": 1.74}, {"member": "Ga2O3 (C2/m)", "r²SCAN": 3.21, "HSE06": 2.51, "DD-RSH-CAM": 3.57}, {"member": "Ga2O3 (R-3c)", "r²SCAN": 3.31, "HSE06": 2.55, "DD-RSH-CAM": 3.3}, {"member": "GaAl7N8 (Cm)", "r²SCAN": 2.43, "HSE06": 2.04, "DD-RSH-CAM": 2.45}], "agreement": {"margin": 0.05, "all methods": {"on_each_member's_sign": {"agree": 13, "disagree": 0}, "on_each_pair's_order": {"agree": 45, "disagree": 1, "too_close_to_tell": 10}}, "r²SCAN against HSE06": {"on_each_member's_sign": {"agree": 11, "disagree": 0}, "on_each_pair's_order": {"agree": 46, "disagree": 0, "too_close_to_tell": 9}, "mean_difference": 0.309, "mean_absolute_difference_as_percent_of_the_mean_size": 28.3, "mean_absolute_difference_in_changes_between_members_as_percent_of_their_mean_size": 26.2}, "DD-RSH-CAM against HSE06": {"on_each_member's_sign": {"agree": 8, "disagree": 0}, "on_each_pair's_order": {"agree": 24, "disagree": 0, "too_close_to_tell": 4}, "mean_difference": 0.315, "mean_absolute_difference_as_percent_of_the_mean_size": 27.5, "mean_absolute_difference_in_changes_between_members_as_percent_of_their_mean_size": 36.5}, "r²SCAN+rVV10 against HSE06": {"on_each_member's_sign": {"agree": 2, "disagree": 0}, "on_each_pair's_order": {"agree": 0, "disagree": 0, "too_close_to_tell": 1}, "mean_difference": 0.025, "mean_absolute_difference_as_percent_of_the_mean_size": 35.7, "mean_absolute_difference_in_changes_between_members_as_percent_of_their_mean_size": null}}}, {"quantity": "formation energy from the elements at 0 K, with the Fermi level in mid-gap, in eV", "methods_and_checks": ["The guest comes from its element at 0 K, and any atom that it replaces returns to its own, so no compound limits their chemical potentials. The Fermi level is in the middle of HSE06's gap, and each method has its own lowest charge there. The elements have r²SCAN's structures and magnetic orders in each method, but for weak moments and moves worth under 0.05 eV, and any change that r²SCAN found in a larger supercell is added in each. Unless it's noted otherwise, the r²SCAN and rev-vdW-DF2 values are VASP's, shifted by our DFT code's difference from it on single points in r²SCAN. The HSE06 value comes from the same code and supercells as its levels, with no dispersion forces. The rev-vdW-DF2 value comes from single points in VASP on r²SCAN's structures and spins, at each charge within 0.5 eV of the lowest in r²SCAN. HSE06's and rev-vdW-DF2's formation energies haven't been checked against measurements."], "members": [{"member": "GaSb (F-43m)", "note": "HSE06's value rests on elemental Co, and a hybrid is poorly suited to a magnetic metal.", "r²SCAN+rVV10": 1.26, "HSE06": 0.54, "rev-vdW-DF2": 1.38}, {"member": "GaAlSb2 (P-4m2)", "note": "HSE06's value rests on elemental Co, and a hybrid is poorly suited to a magnetic metal.", "r²SCAN+rVV10": 1.46, "HSE06": 0.65, "rev-vdW-DF2": 1.62}, {"member": "GaAs (F-43m)", "note": "HSE06's value rests on elemental Co, and a hybrid is poorly suited to a magnetic metal.", "r²SCAN": 1.29, "HSE06": 0.63, "rev-vdW-DF2": 1.55}, {"member": "Ga7AlAs8 (F-43m)", "note": "HSE06's value rests on elemental Co, and a hybrid is poorly suited to a magnetic metal.", "r²SCAN": 1.29, "HSE06": 0.62, "rev-vdW-DF2": 1.53}, {"member": "Ga3AlAs4 (P-43m)", "note": "It has no larger supercell.", "r²SCAN": 1.39, "rev-vdW-DF2": 1.7}, {"member": "GaAlAs2 (P-4m2)", "note": "HSE06's value rests on elemental Co, and a hybrid is poorly suited to a magnetic metal.", "r²SCAN": 1.39, "HSE06": 0.65, "rev-vdW-DF2": 1.68}, {"member": "ZnInGaO4 (R3m)", "note": "HSE06's value rests on elemental Co, and a hybrid is poorly suited to a magnetic metal. It has no larger supercell.", "r²SCAN": 2.61, "HSE06": 1.99, "rev-vdW-DF2": 2.89}, {"member": "GaP (F-43m)", "note": "HSE06's value rests on elemental Co, and a hybrid is poorly suited to a magnetic metal.", "r²SCAN": 1.05, "HSE06": 0.44, "rev-vdW-DF2": 1.23}, {"member": "Ga3AlP4 (P-43m)", "note": "HSE06's value rests on elemental Co, and a hybrid is poorly suited to a magnetic metal.", "r²SCAN": 1.26, "HSE06": 0.57, "rev-vdW-DF2": 1.49}, {"member": "GaAl3P4 (P-43m)", "note": "HSE06's value rests on elemental Co, and a hybrid is poorly suited to a magnetic metal.", "r²SCAN": 1.6, "HSE06": 0.84, "rev-vdW-DF2": 1.88}, {"member": "GaN (P6_3mc)", "note": "The charge in mid-gap is 0 in r²SCAN, −1 in HSE06, 0 in rev-vdW-DF2. HSE06's value rests on elemental Co, and a hybrid is poorly suited to a magnetic metal.", "r²SCAN": 2.67, "HSE06": 1.93, "rev-vdW-DF2": 3.08}, {"member": "Ga2O3 (C2/m)", "note": "HSE06's value rests on elemental Co, and a hybrid is poorly suited to a magnetic metal.", "r²SCAN": 2.24, "HSE06": 1.81, "rev-vdW-DF2": 2.33}, {"member": "Ga2O3 (R-3c)", "r²SCAN": 2.18, "rev-vdW-DF2": 2.26}, {"member": "GaAl7N8 (Cm)", "note": "HSE06's value rests on elemental Co, and a hybrid is poorly suited to a magnetic metal.", "r²SCAN": 2.54, "HSE06": 1.51, "rev-vdW-DF2": 3.04}], "agreement": {"margin": 0.1, "all methods": {"on_each_member's_sign": {"agree": 14, "disagree": 0}, "on_each_pair's_order": {"agree": 65, "disagree": 2, "too_close_to_tell": 20}}, "HSE06 against rev-vdW-DF2": {"on_each_member's_sign": {"agree": 12, "disagree": 0}, "on_each_pair's_order": {"agree": 48, "disagree": 2, "too_close_to_tell": 16}, "mean_difference": -0.96, "mean_absolute_difference_as_percent_of_the_mean_size": 48.6, "mean_absolute_difference_in_changes_between_members_as_percent_of_their_mean_size": 33.1}, "r²SCAN against rev-vdW-DF2": {"on_each_member's_sign": {"agree": 12, "disagree": 0}, "on_each_pair's_order": {"agree": 54, "disagree": 0, "too_close_to_tell": 12}, "mean_difference": -0.262, "mean_absolute_difference_as_percent_of_the_mean_size": 12.8, "mean_absolute_difference_in_changes_between_members_as_percent_of_their_mean_size": 17.8}, "r²SCAN+rVV10 against rev-vdW-DF2": {"on_each_member's_sign": {"agree": 2, "disagree": 0}, "on_each_pair's_order": {"agree": 1, "disagree": 0}, "mean_difference": -0.14, "mean_absolute_difference_as_percent_of_the_mean_size": 9.3, "mean_absolute_difference_in_changes_between_members_as_percent_of_their_mean_size": 16.7}}}]}